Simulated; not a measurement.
{"formula": "GaSbF6", "space_group": "C2/m", "property": "band gap", "method": {"name": "HSE06, without phonons or spin–orbit coupling, but for the values that name the coupling", "program": "dft", "known_error": "In our tests on ten ionic halides to which it gave 4 to 6 eV, HSE06 was 1.1 to 2.6 eV narrower than the measured band gap."}, "notes": ["The change that spin–orbit coupling makes to the gap is from HSE06 made self-consistent with it.", "Coordinates of k are in the reciprocal axes of the conventional cell."], "values": {"band_gap_eV": 5.01, "gap_type": "indirect", "valence_top_at": "zone-boundary point k = (0.5, 0.5, −0.5)", "conduction_bottom_at": "zone-boundary point k = (1, 0, −0.5)", "least_direct_gap_eV": 5.53, "least_direct_gap_at": "zone-boundary point k = (0.5, 0.5, 0)", "band_gap_with_spin_orbit_eV": 4.94, "least_direct_gap_with_spin_orbit_eV": 5.46}, "structure": {"cell": {"a": 9.471, "b": 5.776, "c": 5.498, "beta": 124.74}, "sites": [["Ga", "2a", 0, 0, 0], ["Sb", "2d", 0, 0.5, 0.5], ["F", "4i", 0.2297, 0, 0.1106], ["F", "8j", 0.0583, 0.2316, 0.2865]], "relaxed_in": "r²SCAN", "starting_structure": "a calculated one from the Alexandria database"}, "ground_state": {"method": "r²SCAN", "program": "dft", "energy_above_hull_meV_per_atom": 98, "band_gap_eV": 4.12, "band_gap_with_spin_orbit_eV": 4.06, "magnetic_order": "none"}, "run_times": {"this_property": ["HSE06 single point with band energies, 2 runs (8 atoms): 8 s (3×3×3 k-mesh, bands at 3 k-points) and 12 s (48 k-points, bands at 2 k-points) on 16 vCPUs (AMD EPYC).", "HSE06+SOC single point with band energies (8 atoms, 3×3×3 k-mesh, bands at 3 k-points): 30 s on 16 vCPUs (AMD EPYC).", "Together these used 13 vCPU-minutes."]}}